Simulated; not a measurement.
{"formula": "C16H8Br2F4N2", "space_group": "P-1", "property": "refractive index and optical absorption", "method": {"name": "r²SCAN+rVV10 by independent particles, moved to HSE06's gap, without excitons, local fields, phonons or spin–orbit coupling", "program": "dft", "known_error": "In our tests on three crystals of molecules or rare-gas atoms the refractive index was 6 to 9% too high, partly because their relaxed cells are denser than the measured ones."}, "notes": ["Local fields, which are strong in a molecule or a molecular ion, would lower the index most along its bonds, and can halve the birefringence.", "The onsets rest on HSE06's gap, which is too narrow in such crystals, and leave out excitons, which lower a real edge and so take back much of that error, or reverse it. In our two tests, that gap lay 0.3 and 0.4 eV above the measured edge of absorption.", "Coordinates of k are in the reciprocal axes of the conventional cell.", "The remaining notes are on the crystal's structure and ground state.", "In a crystal of molecules, the gap in r²SCAN+rVV10 was typically 35 to 45% narrower than by G₀W₀ in our tests."], "structure": {"cell": {"a": 6.712, "b": 7.54, "c": 8.591, "alpha": 108.36, "beta": 96.68, "gamma": 108.71}, "sites": [["C", "2i", 0.004, 0.095, 0.3865], ["C", "2i", 0.1074, 0.1117, 0.6676], ["C", "2i", 0.1126, 0.2093, 0.5547], ["C", "2i", 0.2548, 0.6718, 0.1502], ["C", "2i", 0.2634, 0.8059, 0.0691], ["C", "2i", 0.3468, 0.7477, 0.3222], ["C", "2i", 0.3691, 0.0113, 0.1643], ["C", "2i", 0.4497, 0.9564, 0.408], ["H", "2i", 0.1781, 0.5102, 0.0806], ["H", "2i", 0.1928, 0.7541, 0.9354], ["H", "2i", 0.3417, 0.6486, 0.3902], ["H", "2i", 0.3796, 0.1207, 0.1049], ["N", "2i", 0.4625, 0.0863, 0.3289], ["Br", "2i", 0.2681, 0.4869, 0.6224], ["F", "2i", 0.0078, 0.1821, 0.2732], ["F", "2i", 0.2107, 0.2148, 0.8301]], "relaxed_in": "r²SCAN+rVV10", "starting_structure": "a measured one from the Crystallography Open Database"}, "values": {"refractive_index_at_long_wavelengths": 1.81, "electronic_permittivity": 3.26, "refractive_index_at_589_nm": 1.87, "refractive_index_at_589_nm_by_polarisation": {"at 12° from a": 1.51, "at 34° from c": 1.98, "at 60° from b": 2.06}, "birefringence_at_long_wavelengths": 0.472, "birefringence_at_589_nm": 0.542, "abbe_number": 18, "onset_of_direct_absorption_at_1_per_μm_eV": 4.18, "onset_above_band_gap_eV": 0.09, "onset_of_direct_absorption_at_10_per_μm_eV": 4.19, "direct_absorption_at_589_nm_per_μm": 0, "efficiency_of_an_ideal_solar_cell_0.5_μm_thick_by_direct_absorption_percent": 0.0}, "ground_state": {"method": "r²SCAN+rVV10", "program": "dft", "energy_above_hull_meV_per_atom": 350, "magnetic_order": "none"}, "notes_on_the_results": {"notes": ["Every transition is moved up by 0.74 eV, which makes the least direct gap 4.18 eV, as in HSE06. The band gap in HSE06 is 4.09 eV, and without phonons nothing is absorbed between the two.", "The transition across r²SCAN+rVV10's least direct gap, at the zone-boundary point k = (0, 0, 0.5), is allowed: its Kane energy 2|p|²/m is 1.61 eV, as a mean over polarisations.", "Some polarisation reaches 1 per μm at 4.18 eV, and at 4.37 eV all of them do, a spread of 0.19 eV. The first polarisation lies at 29° from c and the last at 22° from a, 84° apart.", "Up to 11 eV, the mean ε₂, smoothed by 0.1 eV, has 6 peaks, of which the lowest in energy and the most prominent are 3.7 at 4.3 eV, 5.1 at 5.8 eV, 1.3 at 7.7 eV and 2.8 at 10.0 eV."]}, "run_times": {"this_property": ["HSE06 single point with band energies (32 atoms, 18 k-points, bands at 6 k-points): 19 s on 16 vCPUs (AMD EPYC).", "r²SCAN+rVV10 single point with independent-particle optics (32 atoms, 60 k-points, 148 bands, k·p interpolation between the k-points): 35 s on 16 vCPUs (AMD EPYC).", "r²SCAN+rVV10 single point with independent-particle optics (32 atoms, 60 k-points, 1 k-point for the optics, 48 empty bands): 24 s on 16 vCPUs (AMD EPYC).", "Together these used 21 vCPU-minutes."]}}